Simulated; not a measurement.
{"formula": "LaNbO4", "space_group": "C2/c", "property": "pair of antisites", "of": {"defect": "La and Nb on each other's sites", "charge": 0}, "method": {"name": "r²SCAN supercell, relaxed in a fixed cell", "program": "dft", "known_error": "It wasn't checked against measurement; in seven tests a larger cell changed it by up to 0.34 eV, and may change it by more where the two atoms aren't neighbours or leave their sites."}, "notes": ["Two nearby atoms of unlike elements, from among La and Nb, were exchanged in a supercell of 60 atoms that repeats every 10.3 Å, and all atoms were relaxed in the fixed cell.", "Only the neutral defect was calculated, though in a crystal with a gap a charged one may cost less.", "The remaining notes are on the crystal's structure and ground state.", "In a wide-gap oxide of Ti, V, Nb, Ta, Mo or W, the gap in r²SCAN is typically 0 to 15% below the measured edge of absorption, by our tests."], "structure": {"cell": {"a": 7.4, "b": 11.562, "c": 5.24, "beta": 131.51}, "sites": [["La", "4e", 0, 0.1287, 0.25], ["Nb", "4e", 0, 0.6069, 0.25], ["O", "8f", 0.1496, 0.2949, 0.6601], ["O", "8f", 0.2385, 0.4665, 0.1791]], "relaxed_in": "r²SCAN", "starting_structure": "a measured one from the Crystallography Open Database"}, "values": {"energy_to_exchange_two_nearby_atoms_eV": 3.19}, "ground_state": {"method": "r²SCAN", "program": "dft", "energy_above_hull_meV_per_atom": 0, "magnetic_order": "none"}, "notes_on_the_results": {"notes": ["The cheapest pair is La–Nb (3.71 Å), whose exchange takes 3.19 eV.", "The mean distance to the atoms that were nearest to each site goes from 2.51 to 2.33 Å with Nb on La's site and from 1.88 to 2.34 Å with La on Nb's site. The distances that shorten by 0.4 Å or more, to under 3.6 Å, are 1 Nb–O from 2.47 to 1.81 Å, 3 Nb–O from 2.49 to 1.99 Å, 1 Nb–O from 2.60 to 2.16 Å, 1 La–O from 3.22 to 2.79 Å, 1 Nb–O from 3.22 to 2.67 Å, 1 O–O from 3.59 to 2.82 Å and 5 more, which may include new bonds. One O atom moves by 1.0 Å.", "The crystal's gap in r²SCAN is 4.32 eV, and the swap leaves 4.0 empty states in it, about 3.9 eV above the valence band. Further empty levels lie down to about 0.2 eV under the conduction band, and its filled levels lie up to about 0.2 eV above the valence band.", "A learned potential (PET-OMat) gave DFT its first guesses, and found no other low minimum by pushing the atoms around this pair, leaving aside any in which it goes back. Also relaxed: La–Nb (4.03 Å), 0.23 eV higher; La–Nb (3.89 Å), 0.39 eV higher; La–Nb (3.94 Å), 0.47 eV higher."]}, "run_times": {"this_property": ["The learned potential PET-OMat, relaxations of a supercell with an antisite pair (60 atoms, 4 defect positions): 76 s on 16 vCPUs (AMD EPYC).", "r²SCAN relaxation in a fixed cell, 5 runs (60 atoms, 2×2×2 k-mesh): from 71 s (5 steps) to 8.2 min (27 steps) on 16 vCPUs, summing to 19 min.", "r²SCAN single point, 9 runs (60 atoms): from 41 s (24 k-points) to 2.1 min (2×2×2 k-mesh, spin-polarised) on 16 vCPUs, summing to 10 min.", "r²SCAN single point, 2 runs (12 atoms): 3 s (40 k-points) and 13 s (120 k-points) on 4 vCPUs (AMD EPYC).", "Together these used 8.2 vCPU-hours.", "Its runs, timed or not, include those on the perfect crystal."]}}